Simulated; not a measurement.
{"property": "charge levels of a point defect", "host": "rutile GeO₂", "formula": "GeO2", "space_group": "P4_2/mnm", "defect": "Al on a site of Ge", "symbol": "Al_Ge", "method": "The defects' values and the gaps are calculated by DFT, and not measured. The main ones are the hybrid HSE06's, with PBE0's and r²SCAN's beside them where those were obtained. The program is the DFT code, a plane-wave PAW code, at 420 eV, with one mean-value k-point in each supercell. In every functional the cell is held at r²SCAN's lattice, and the host's sites and the distances between them are r²SCAN's. At each charge r²SCAN relaxed many starts in the small cell (sites, bonds made or broken, spins and random moves), and the best of those in the main cell. HSE06 then relaxed the best few at the charges that might be stable, with further starts where a carrier might settle on one atom. PBE0, whose gap is wider, relaxed HSE06's lowest states again. Charged cells have Kumagai and Oba's correction (Phys. Rev. B 89, 195205), by our own code, with the static permittivity. Band edges are the perfect crystal's in the same functional, a hybrid's from a coarse mesh plus r²SCAN's change to a fine one, and they aren't shifted to the measured gap. As a check of the size, r²SCAN's lowest structures were relaxed again in the large cell. There is no spin–orbit coupling, dispersion term or vibrational energy. Each run's spin is collinear and fixed. Open shells with no net spin were tried only on dangling bonds in a covalent crystal, or where some moments had turned over by themselves. Holes on separate anions were mostly tried only with parallel spins, so their net spin is undecided.", "known_error": "Against 60 measured levels of pairs, most of them in Si and none a deep one in an oxide, this method's HSE06 missed by 0.09 eV on average and by at most 0.42, so close levels or spins may be in the wrong order, and 14 of the 60 came out metastable or at or beyond a band's edge. Against 18 measured binding energies HSE06 missed by 0.21 eV on average and by at most 0.74, nearly always binding too strongly. Other functionals' values weren't checked against measurements. Levels in wide-gap oxides and nitrides are probably less sure, since they move with the share of exact exchange. The large cell moved about 95% of r²SCAN's levels and bindings by 0.09 eV or less, though it tends to move a layered host's further. Searching 61 defects again, with three times the random moves, found a lower state in HSE06 for 5 of them, by 0.2 to 0.5 eV, and at 7 of 183 stable charges.", "definitions": "Each charge has the lowest sites, shape and spin that were found for it, so a level may join states on unlike sites. Levels are thermodynamic. Stable charges, structures and unlabelled values are HSE06's. A level at or just beyond an edge is of a localised state, and may lie inside the real gap, above all where HSE06's is too narrow. Another functional's values are for the same charges, from its own valence band, and may lie outside its own gap. They're left out where no such state was obtained in it, or its lowest isn't counted. A state isn't counted if a carrier has over 30% of its weight spread on the far half of the atoms, so shallow, hydrogen-like levels are missing, and such a donor or acceptor shows as charged across the gap. Nor is one in which the host breaks down at an extreme charge, by joining its anions with more holes than the parts bring or by further atoms leaving their sites, though most that have a milder charge's shape do count, as do most pairs with v_O at +2. Such states weren't searched in full. A state's energy is its cell's less the perfect cell's, with its electrons exchanged at the valence band's top and no reservoir for its atoms. Its nearest atoms are in Å from its middle. An atom's moment is the spin in its share of the cell, which can be a neighbour's dangling bond's. A small v is a vacancy.", "notes_with_values_in_HSE06_unless_they_name_another_method": [], "band_gap_eV": {"HSE06": 3.74, "PBE0": 4.47, "r2SCAN": 2.52}, "stable_charges_in_HSE06": [0, -1], "charge_transition_levels": [{"transition": "(0/-1)", "above_valence_band_eV": {"HSE06": 0.24, "PBE0": 0.63}, "below_conduction_band_in_HSE06_eV": 3.5}], "states": [{"method": "HSE06", "charge": 2, "stable_for_fermi_levels_eV": null, "net_spin_μB": 3, "structure": "One Al lies on a 6-fold site of Ge, with 6 O at 1.80 to 1.99 Å. Its largest moments, in μB, are 0.84 on O, 0.84 on O and 0.82 on O.", "energy_eV": {"HSE06": 3757.4}, "of_which_Kumagai_Oba_correction_eV": 0.384}, {"method": "HSE06", "charge": 1, "stable_for_fermi_levels_eV": null, "net_spin_μB": 2, "structure": "One Al lies on a 6-fold site of Ge, with 6 O at 1.82 to 1.99 Å. Its largest moments, in μB, are 0.83 on O and 0.83 on O.", "energy_eV": {"HSE06": 3756.791}, "of_which_Kumagai_Oba_correction_eV": 0.052}, {"method": "HSE06", "charge": 0, "stable_for_fermi_levels_eV": [0.0, 0.24], "net_spin_μB": 1, "structure": "One Al lies on a 6-fold site of Ge, with 6 O at 1.83 to 1.98 Å. Its largest moments, in μB, are 0.81 on O.", "energy_eV": {"HSE06": 3756.758}, "of_which_Kumagai_Oba_correction_eV": 0, "nearest_atoms": ["Al 0.00 0.00 0.00", "O -0.82 -0.82 -1.41", "O -0.80 -0.80 1.50", "O 0.90 0.90 -1.39", "O 1.41 -1.28 0.07", "O -1.28 1.41 0.07", "O 0.92 0.92 1.48"], "next_state_found": {"method": "HSE06", "higher_by_eV": {"HSE06": 0.06}, "net_spin_μB": 1, "structure": "One Al lies on a 6-fold site of Ge, with 6 O at 1.83 to 2.01 Å. Its largest moments, in μB, are 0.76 on O."}}, {"method": "HSE06", "charge": -1, "stable_for_fermi_levels_eV": [0.24, 3.74], "net_spin_μB": 0, "structure": "One Al lies on a 6-fold site of Ge, with 6 O at 1.88 to 1.93 Å.", "energy_eV": {"HSE06": 3756.996}, "of_which_Kumagai_Oba_correction_eV": 0.21, "nearest_atoms": ["Al 0.00 0.00 0.00", "O -0.86 -0.86 1.44", "O 0.86 0.86 1.44", "O 0.86 0.86 -1.44", "O -0.86 -0.86 -1.44", "O 1.36 -1.36 0.00", "O -1.36 1.36 0.00"]}], "search": {"charges_tried": [-3, -2, -1, 0, 1, 2], "r2SCAN_relaxations_in_the_small_cell": 234, "r2SCAN_relaxations_in_the_main_cell": 8, "HSE06_relaxations": 19}, "host_crystal": {"lattice": "relaxed in r²SCAN", "primitive_cell_Å": ["0.0000 0.0000 2.8698", "4.4105 0.0000 0.0000", "0.0000 4.4105 0.0000"], "atoms_Å": ["Ge 0.0000 0.0000 0.0000", "Ge 2.2052 2.2052 1.4349", "O 1.3496 1.3496 0.0000", "O 3.0609 3.0609 0.0000", "O 0.8556 3.5549 1.4349", "O 3.5549 0.8556 1.4349"], "static_permittivity_in_r2SCAN_xx_yy_zz": [14.1, 14.1, 10.4], "supercells": {"small": {"atoms": 84, "nearest_image_Å": 9.7}, "main": {"atoms": 144, "nearest_image_Å": 12.3, "matrix": [[3, 0, 2], [-3, 2, 0], [-3, 0, 2]], "k_point": [0.23, -0.23, 0.25]}, "large": {"atoms": 360, "nearest_image_Å": 16.4}}}, "run_times": ["search of many r²SCAN relaxations, four at a time, in the small cell, 6 runs (84 atoms): 437 to 1,155 s each on 16 vCPUs (AMD EPYC).", "r²SCAN relaxation, in the main cell, 9 runs: 38 to 196 s each on 8 vCPUs (AMD EPYC).", "HSE06 band edges, in the primitive cell (6 atoms): 9 s on 32 vCPUs (AMD EPYC).", "r²SCAN band edges, in the primitive cell, 2 runs (6 atoms): 5 to 11 s each on 32 vCPUs (AMD EPYC).", "HSE06 relaxation, in the main cell, 20 runs: 5 to 18 s each on one H100.", "r²SCAN relaxation, in the large cell, 3 runs: 5 to 11 s each on one H100.", "PBE0 relaxation, in the main cell, 5 runs: 5 to 11 s each on one H100.", "PBE0 band edges, in the primitive cell (6 atoms): 12 s on 32 vCPUs (AMD EPYC)."]}